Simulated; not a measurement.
{"formula": "CuN3", "space_group": "I4_1/amd", "property": "the electronic permittivity and Born charges in a chosen functional, on the same structure", "method": {"name": "the electrons' response, starting from the crystal as relaxed in r²SCAN", "program": "our DFT code", "settings": {"functional": "hse06"}, "run_in": "HSE06", "by_quantity": ["birefringence: HSE06, on the structure from r²SCAN, of the electrons alone, at long wavelengths; in size", "electronic permittivity: HSE06, on the structure from r²SCAN", "refractive index: HSE06, on the structure from r²SCAN, of the electrons alone, at long wavelengths"], "in_general": "Perturbation theory in the chosen functional, with no U, gives the electrons' response to a uniform field, with local fields and exchange and correlation. The structure and magnetic order stay the ground state's, so a difference between functionals is the electrons' alone. Against about 20 crystals' measurements, the mean permittivity in PBEsol was typically 10% high, in r²SCAN 4% high and in HSE06 2% off, more at narrow gaps. Our DFT code, or in a repeat VASP, gives the permittivity and the Born charges, and our own scripts impose the crystal's symmetry and the charges' sum rule, and take square roots for the indices."}, "caution": "Some of these results are doubtful; see the notes after them.", "structure": {"origin_choice": 2, "cell": {"a": 8.355, "c": 5.779}, "sites": [["Cu", "8c", 0, 0, 0], ["N", "8d", 0, 0, 0.5], ["N", "16h", 0, 0.0562, 0.6864]], "relaxed_in": "r²SCAN", "starting_structure": "a measured one from the Crystallography Open Database"}, "values": {"electronic_permittivity_in_HSE06": 4.45, "refractive_index_in_HSE06": 2.11, "birefringence_in_HSE06": 0.795}, "notes_on_the_results": {"notes": ["Our DFT code calculated the response to a field by perturbation theory in HSE06, on the structure from r²SCAN. The field's k-mesh was a little too coarse. So the response is corrected by two thirds of the change that r²SCAN shows from that mesh to a converged one, since HSE06's electronic permittivity changed by about that share in our tests. Uncorrected, its mean is 4.40.", "Electronic permittivity ε∞, with the ions held: 3.28 in the plane of a and b and 6.79 along c, with a mean of 4.45. Well below the gap and above the vibrations, the mean gives a refractive index of 2.110, and the birefringence is 0.795, with the higher index for a field along c.", "Born charges in e, as means over directions: Cu +1.05 (principal values +0.35, +1.18 and +1.62), N1 +1.78 (principal values −0.22, −0.11 and +5.69), N2 −1.42 (principal values −3.43, −0.55 and −0.28)."], "on_the_method": {"caveats": ["Our DFT code calculated the response to a field by perturbation theory in HSE06, on the structure from r²SCAN. The field's k-mesh was a little too coarse. So the response is corrected by two thirds of the change that r²SCAN shows from that mesh to a converged one, since HSE06's electronic permittivity changed by about that share in our tests."]}}, "run_times": {"this_calculation": ["Our DFT code, HSE06 single point (16 atoms, 45 k-points): 45 s on 16 vCPUs (Intel Xeon).", "Our DFT code, HSE06 DFPT permittivity and Born charges with their ground state (16 atoms, 45 k-points): 4.8 min on 16 vCPUs (AMD EPYC).", "Our DFT code, r²SCAN DFPT permittivity and Born charges with their ground state, 2 runs (16 atoms): 32 s (45 k-points) and 3.3 min (108 k-points, 576-point k-mesh for the field's response in a reduced basis) on 16 vCPUs (AMD EPYC).", "Together these used 2.5 vCPU-hours."]}}